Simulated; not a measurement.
{"film": "amorphous In–Zn oxide (In:Zn = 2:1)", "defect": "a doubly ionised oxygen vacancy", "series": "Oxygen vacancies in whole cells of amorphous In–Ga–Zn oxides, from film to film", "method": "Plane-wave PAW DFT in our DFT code, at the one k-point (¼, ¼, ¼) and at the film's own fixed lattice. r²SCAN found the structures, with the middle of a smooth cutoff at 330 eV in the searches and then at 540 eV. HSE06, DD-PBE0 and HISS are single points at those structures, at 510 eV. DD-PBE0 has 1/ε∞ = 0.246 of exact exchange, by the film's calculated ε∞, and HISS is a double range-separated hybrid. An even number of electrons was relaxed without spin, and then tested for a lower magnetic state in r²SCAN, but not in the hybrids. \"HSE06, relaxed\" has each structure converged again in HSE06. The search alone was at the k-point (½, ½, ½). A site is named by the metals about its O in the perfect film. A vacancy's site is the O's place that is left over when all O are matched to those by the least movement. The vacancy was relaxed at every O, and again with each near O halfway into it. Further starts came from a learned potential, which relaxed nine hard shakes at every O, and annealed the 16 lowest sites for 16 ps at up to 900 K. The neutral vacancy was relaxed at every O and about the lowest ionised forms, with metals drawn together, but had no anneal of its own, which may raise the level. A neutral form counts only if it keeps its electrons, though one that gives them to the conduction band may lie lower. A minimum or a hop wasn't kept if its atoms that move over 0.5 Å (16 or more, for a neutral form) form a chain across the cell, and so join their own images. A glass can relax for good when it's disturbed. So at low or limiting minima the defect was undone and the film relaxed, and any gain of over 0.05 eV was added back there, and at each minimum that is nearer to that film than to the first. That test can miss a gain, so a low site may still owe some of its depth to one. It can also find a gain that a form hadn't taken, which puts that form too high. A vacancy's O was put back in its own place and in other holes, 24 of them for the lowest sites. A minimum's chain across the cell was counted from the first film. But once the search had ended, up to two refused minima of charge +2 were tested further, if they lay over 0.05 eV under the lowest and had no chain as counted from a film that had relaxed for good. Each was kept if it stayed that low after more tests for a gain, and also after allowing for its change against plain vacancies in a cell four times as large. A gain that those tests found was also added back at any kept minimum that is nearer to its film than to every earlier one. The table's energies are r²SCAN single points at 540 eV on the search's structures. An O's lowest minimum may also be one that the search for hops came upon, and the low sites were searched hardest. The cell's lowest were relaxed again at 540 eV. A linear fit of ours, of the hybrids' energies to interatomic distances, then picked any further minima of charge +2 that a hybrid might put under the lowest, and up to three of those were converged too. One was passed over if it lay in another relaxed film, or if its own or a neighbour's undoing showed a gain in r²SCAN, or by that fit one of over half its depth in a hybrid. No value is the fit's. A formation energy has the Fermi level at the same method's conduction edge, with the atoms at rest, counts O from ½O₂ and H from ½H₂, and has Kumagai and Oba's correction for a charge's images, as the mean over the cell's converged structures at that charge. The level is the Fermi level at which the lowest forms that were found at the two charges tie, wherever they lie in the cell. It's counted from that edge, so one in the gap is negative. Lengths, charges and harmonic wavenumbers are r²SCAN's. In, Ga and Zn count as bonded to O within 2.65, 2.35 and 2.5 Å, and to H within 2.45, 2.2 and 2.25. A bond to O is broken or made if it passes that by 0.15 Å on both sides.", "film's_making": "The film is modelled by 8 cubic, periodic and stoichiometric cells of 168 atoms, with no surface and no hydrogen of their own. A learned potential cooled each from a melt, at 30 K/ps from 1,900 to 700 K, at no pressure. Most compositions were cooled more slowly, but those like this one then tend to crystallise. r²SCAN relaxed the cells to zero pressure, though a cube keeps a shear stress of about 1 GPa, and aged them: it put a vacancy (neutral, and +2) or a proton at each O, or a hydride beside each metal atom, relaxed, undid that and relaxed again, and kept any form that was over 0.04 eV lower with no O–O or metal–metal bond. A wider search can still find lower ones. A sputtered or ALD film isn't made so, and its structure may differ.", "known_errors": "In six cells of different compositions, r²SCAN's search for the ionised vacancy went on with more starts at every O, about 65% more hops and a longer anneal at 1,000 K, which lowered the lowest site in two, by 0.05 and 0.15 eV (2 and 10% of the long-range barrier). None of those cells was of lowered density. A minimum that is nearer to several relaxed films than to the first takes the greatest of their gains, which may be too much. At the search's own sites every method takes r²SCAN's gain, which the lowest has in about a third of the cells. Some of a site's depth in a hybrid may be a gain of the film's that r²SCAN lacks. The remaining tests were of defects at single sites in such films. Forms in five compositions were relaxed again in cells eight times as large, in r²SCAN at the lower cutoff and with no new search. Some bare vacancies then gave their electrons to the band, and fell by 0.4 to 1.5 eV (30% of r²SCAN's gap or more), so the small cell can hold forms that a film wouldn't. They were all three neutral ones whose filled level lay within 0.3 eV of the conduction edge, three of 13 from there to 0.7, and seven of nine at +1 within 0.6, but none of 13 deeper forms. With electrons kept at the defect, 39 levels moved by 0.05 eV (root mean square; 4% of that gap), and 81 formation energies by 0.06, but 20 others, in which more than five atoms move over 0.5 Å, by 0.18 (15%). At the same structures, 16 r²SCAN levels differed in VASP by 0.04 eV, and 40 formation energies by 0.07 (root mean squares; 3 and 5% of the gap). From each method's conduction edge, 29 levels lay on average 0.57 eV higher in r²SCAN than in the RPA with G₀W₀'s edge, and 0.40 higher in HSE06 (19 and 14% of G₀W₀'s gap). DD-PBE0's and HISS's differed from the RPA's by 2 and 5% of it (root mean squares), though their gaps are 17% wider.", "lab_check": "We found no measured thermodynamic level or formation energy of this defect in an amorphous film, so those and their trends with composition are unchecked. In crystalline ZnO, each method makes the vacancy deep, with no stable +1 charge, as is observed. Its filled level's depth there was 32% (1.0 eV) less than its absorption peak's energy in HSE06, which misses our bar of 0.8 eV, and 9 to 11% less in DD-PBE0 and HISS. With no bar set, 53 neutral vacancies' filled levels in amorphous InGaZnO₄ were compared with the mean optical depths of states in two sorts of transistor, which were put down to vacancies only by comparison with DFT. On average HSE06's were 17 and 31% too shallow, DD-PBE0's 36 and 13% too deep, and HISS's within 15%. HSE06's gap of amorphous InGaZnO₄ is 21% under measured ones, and DD-PBE0's and HISS's are 8 to 9% over.", "cell": {"name": "cell 8", "atoms": "In48 Zn24 O96", "side_Å": 13.08, "film's_density_g/cm³": 6.48, "defects_per_cm³": "4e+20"}, "table_in_r²SCAN": {"columns": "the O that was taken out and its metals; after a plain relaxation, the O whose place is vacant, the furthest move of an atom in Å and the energy; and the energy of the lowest minimum that was found with the first O's place vacant. Energies are in eV, over the table's lowest.", "rows": ["72 In3Zn 72 0.4 2.07 1.39", "73 InZn3 73 0.4 1.74 1.35", "74 In3Zn 74 0.7 1.51 1.26", "75 In3Zn 75 0.8 3.10 3.10", "76 In3Zn 129 1.4 1.17 none", "77 In2Zn 77 1.0 1.95 1.94", "78 In2Zn2 78 0.7 0.53 0.53", "79 Zn4 137 2.1 1.21 1.68", "80 In2Zn 80 1.6 0.93 0.85", "81 In3Zn 81 0.9 2.37 2.37", "82 In3Zn 105 1.9 0.64 1.14", "83 In3 83 0.9 1.86 1.86", "84 In2Zn2 84 1.1 1.66 1.34", "85 In4 105 3.0 0.27 2.08", "86 In2Zn 86 0.7 1.83 1.72", "87 In3 87 0.3 2.18 2.01", "88 In2Zn 121 2.3 1.28 none", "89 In2Zn 89 1.3 0.93 0.93", "90 InZn2 90 0.5 1.53 1.52", "91 InZn3 91 0.8 1.16 0.35", "92 In4 92 0.9 1.58 1.58", "93 In2Zn2 93 0.5 1.49 1.41", "94 In3 95 2.5 2.38 2.55", "95 In2Zn2 95 0.6 2.37 2.37", "96 In3Zn 96 1.5 1.27 1.27", "97 In3 97 1.1 1.75 1.75", "98 In4 98 0.7 2.18 2.18", "99 In4 99 0.8 2.27 2.27", "100 In2Zn 100 0.7 1.70 1.28", "101 In2Zn2 101 0.6 1.90 1.82", "102 In4 102 0.8 2.70 2.70", "103 In2Zn2 103 1.1 2.10 1.66", "104 In4 104 0.6 1.66 1.66", "105 In4 105 0.5 0.27 0.27", "106 In4 106 0.8 3.31 2.97", "107 In2Zn2 107 0.7 2.07 1.22", "108 In2Zn2 108 0.5 2.08 2.08", "109 In3Zn 107 2.1 1.82 1.56", "110 In3Zn 110 0.4 2.33 2.33", "111 In4 111 1.3 1.24 1.24", "112 In3Zn 112 1.1 1.76 1.27", "113 In3Zn 113 0.9 1.40 0.97", "114 In3Zn 114 0.8 2.60 2.29", "115 InZn3 115 1.5 1.00 0.64", "116 In3Zn 116 1.2 1.60 1.60", "117 In3 117 1.2 2.03 2.01", "118 In3Zn 118 0.7 2.33 1.36", "119 In3Zn 119 0.6 1.88 1.88", "120 In2Zn 120 1.3 1.18 0.00", "121 In2Zn2 121 0.8 1.38 1.25", "122 In3 122 0.8 2.47 2.47", "123 In3Zn 105 2.0 0.31 0.63", "124 In4 124 1.4 2.43 2.43", "125 In3Zn 125 0.6 0.86 0.86", "126 In4 129 3.0 1.17 3.00", "127 Zn4 127 0.6 1.43 1.28", "128 In2Zn 128 0.8 1.07 0.76", "129 In4 129 1.2 1.17 1.14", "130 In2Zn2 130 0.7 2.64 2.64", "131 In2Zn2 131 0.7 1.93 1.82", "132 In3Zn 132 1.3 1.10 0.32", "133 In3Zn 133 0.5 1.22 1.10", "134 In3 134 0.9 2.05 2.05", "135 In2Zn2 135 0.8 2.06 2.06", "136 In4 136 0.9 1.46 1.46", "137 In2Zn2 137 1.1 1.73 1.15", "138 In4 104 1.5 2.38 2.24", "139 In3 139 1.1 2.04 1.47", "140 In3Zn 73 1.6 1.35 1.12", "141 In2Zn 141 0.9 1.41 1.25", "142 In4 142 0.9 2.97 2.66", "143 In4 143 0.7 0.89 0.89", "144 In3 144 1.2 2.31 2.31", "145 In2Zn2 145 1.2 2.50 2.50", "146 In3 129 2.8 1.20 2.84", "147 In3Zn 147 1.0 2.73 2.73", "148 In2Zn2 148 1.2 1.82 1.82", "149 In3Zn 73 2.8 1.52 2.74", "150 In2Zn2 150 0.6 1.41 1.40", "151 In2Zn 105 2.4 0.31 2.18", "152 In3Zn 152 1.0 1.68 1.62", "153 In2Zn2 153 0.7 2.29 2.29", "154 In3 154 1.1 0.92 0.92", "155 In3Zn 155 1.0 2.02 1.98", "156 In2Zn2 156 1.1 1.81 1.81", "157 In3Zn 152 2.5 1.75 2.57", "158 In4 158 0.3 2.09 1.92", "159 In3Zn 159 1.1 2.51 2.51", "160 In3Zn 160 0.7 1.90 1.63", "161 In4 161 0.6 1.95 1.95", "162 In3Zn 162 0.7 3.31 2.82", "163 In4 163 1.0 1.86 1.86", "164 In2Zn2 164 1.1 1.49 1.03", "165 InZn3 77 2.7 1.95 3.01", "166 InZn2 166 1.3 2.28 2.28", "167 In3Zn 167 0.9 2.13 2.11"], "after_a_plain_relaxation": {"mean_eV": 1.74, "standard_deviation_eV": 0.64, "mean_by_metals_eV": {"In2Zn": "1.26 at 10 sites", "InZn3": "1.46 at 4 sites", "In4": "1.78 at 19 sites", "In3Zn": "1.80 at 29 sites", "In2Zn2": "1.86 at 19 sites", "In3": "1.93 at 11 sites"}}}, "cell's_gap_eV": {"r²SCAN": 0.83, "HSE06": 1.89, "DD-PBE0": 2.54, "HISS": 2.77, "HSE06, relaxed": 1.99}, "lowest_at_charge_+2": [{"site": "O 120 (In2Zn)", "its_metals_in_the_perfect_film_(and_how_many_O_each_has)": "In at 2.01 Å (5 O), Zn at 2.02 Å (5 O), In at 2.10 Å (5 O)", "film's_change": {"furthest_move": "O by 2.27 Å", "move_over_0.5_Å": "13 O, 4 In and 2 Zn", "bonds_broken": "9 In–O and 5 Zn–O", "bonds_made": "11 In–O and 6 Zn–O"}, "atoms_within_3.5_Å_xyz": "Zn 1.71 -0.98 1.27; In -0.52 -1.74 -1.63; O 2.46 0.31 0.00; O -0.79 0.32 -2.41; O 0.83 0.43 2.57; O -2.05 -2.02 -0.07; O 0.54 2.98 0.16; Zn -1.87 1.83 -1.74; O 0.41 -2.38 2.11; In 0.57 2.47 2.16; O 1.42 -2.00 -2.29; In 2.36 2.34 -0.66", "formation_energy_eV": {"r²SCAN": 0.83, "HSE06": 1.09, "DD-PBE0": 1.67, "HISS": 2.27, "HSE06, relaxed": 1.12}}, {"site": "O 120 (In2Zn)", "its_metals_in_the_perfect_film_(and_how_many_O_each_has)": "In at 2.01 Å (5 O), Zn at 2.02 Å (5 O), In at 2.10 Å (5 O)", "film's_change": {"furthest_move": "O by 2.24 Å", "move_over_0.5_Å": "12 O, 4 In and 1 Zn", "bonds_broken": "9 In–O and 4 Zn–O", "bonds_made": "10 In–O and 5 Zn–O"}, "atoms_within_3.5_Å_xyz": "Zn 1.69 -1.00 1.25; O 2.47 0.32 0.01; In -0.56 -1.77 -1.66; O 0.71 0.31 2.51; O -0.89 0.31 -2.53; O -2.04 -2.03 -0.08; O 0.57 2.98 0.19; Zn -1.92 1.83 -1.82; O 0.42 -2.46 2.07; In 0.56 2.39 2.18; O 1.36 -2.02 -2.33; In 2.37 2.35 -0.64", "formation_energy_eV": {"r²SCAN": 0.87, "HSE06": 1.08, "DD-PBE0": 1.67, "HISS": 2.24, "HSE06, relaxed": 1.14}}], "lowest_at_charge_0,_from_221_starts": [{"site": "O 117 (In3)", "trapped_electrons": {"in_a_bond_whose_level_is_mixed_with_r²SCAN's_highest_valence_state,_or_lies_under_it": "In with 3 O (and gains 0.58 e), In with 3 O (and gains 0.55 e)", "closest_of_those_metals": "In–In at 2.74 Å, against 3.41 in the perfect film"}, "film's_change": {"furthest_move": "In by 0.64 Å", "move_over_0.5_Å": "1 In", "bonds_made": "1 In–O"}, "atoms_within_3.5_Å_xyz": "In 0.78 -0.82 -1.21; In 0.47 1.75 -0.31; In -2.40 -0.49 1.32; O -0.17 -2.11 2.08; O -2.77 1.09 0.00; O 2.26 -1.98 -0.17; O -0.36 2.71 1.32; O -0.33 -1.98 -2.53; O 2.68 1.97 -0.64; O -1.52 0.35 3.04; O -2.96 -1.66 -0.51; O 2.32 -0.26 -2.58", "formation_energy_eV": {"r²SCAN": 2.79, "HSE06": 2.55, "DD-PBE0": 2.56, "HISS": 2.94, "HSE06, relaxed": 2.55}}, {"site": "O 154 (In3)", "trapped_electrons": {"of_the_highest_filled_level": "In with 4 O has 20% (and gains 0.80 e), In with 4 O has 9% (and gains 0.38 e)", "closest_of_those_metals": "In–In at 2.92 Å, against 3.26 in the perfect film"}, "film's_change": {"furthest_move": "O by 1.32 Å", "move_over_0.5_Å": "3 O", "bonds_broken": "2 In–O and 1 Zn–O", "bonds_made": "1 In–O and 1 Zn–O"}, "atoms_within_3.5_Å_xyz": "In -0.72 1.09 -1.38; In 0.72 1.36 1.15; O -0.48 -2.33 -0.43; In -0.27 -1.91 1.53; O -0.14 -0.12 2.48; O -1.28 -0.51 -2.74; O 2.40 2.04 -0.12; O -2.91 1.50 -0.15; In -2.20 -2.03 -1.54; O 2.44 0.84 2.30; O -0.55 2.56 2.31", "formation_energy_eV": {"r²SCAN": 2.85, "HSE06": 2.59, "DD-PBE0": 2.6, "HISS": 2.9, "HSE06, relaxed": 2.59}}], "level_(+2/0)_from_the_conduction_edge_eV": {"r²SCAN": 0.98, "HSE06": 0.74, "DD-PBE0": 0.45, "HISS": 0.33, "HSE06, relaxed": 0.72}, "methods_agree_on_its_sign": true, "notes": ["The defect was undone at 31 minima of charge +2, and gains of up to 0.41 eV were added back at 23 of all 438."], "run_times": ["rough r²SCAN relaxations of a search, in our DFT code, 115 runs (167 to 168 atoms): 63 to 2,765 s each on 4 vCPUs (AMD EPYC, Intel Xeon).", "relaxations with a learned potential, and not DFT, 2 runs (167 atoms): 35 to 41 s each on one shared H100.", "anneals by molecular dynamics, and relaxations with a learned potential, and not DFT, 2 runs (167 atoms): 163 to 259 s each on one shared H100.", "r²SCAN single points at the search's sites, with the search for lower states, in our DFT code, 7 runs (167 atoms): 13 to 137 s each on one H100.", "r²SCAN relaxation and single point, in our DFT code, 6 runs (167 to 168 atoms): 182 to 753 s each on 8 vCPUs (AMD EPYC, Intel Xeon).", "single points in HSE06, DD-PBE0, HISS, with the search for lower states, in our DFT code, 20 runs (167 atoms): 39 to 63 s each on one H100.", "HSE06 relaxation and single point, in our DFT code, 5 runs (167 atoms): 21 to 27 s each on one H100.", "single points in HSE06, DD-PBE0, HISS, with the search for lower states, in our DFT code (168 atoms): 52 s on one H200.", "HSE06 relaxation and single point, in our DFT code (168 atoms): 20 s on one H200.", "single points in r²SCAN, HSE06, DD-PBE0, HISS, with the search for lower states, in our DFT code (168 atoms): 125 s on one H200.", "single points in HSE06, with the search for lower states, in our DFT code (168 atoms): 38 s on one H200.", "the whole cell's rough r²SCAN force constants, by finite differences, in our DFT code, 18 runs (167 atoms): 136 to 189 s each on one H100.", "r²SCAN saddle search and single point, in our DFT code, 15 runs (167 atoms): 208 to 917 s each on 8 vCPUs (AMD EPYC, Intel Xeon).", "HSE06 saddle search and single point, in our DFT code, 15 runs (167 atoms): 27 to 59 s each on one H100.", "the molecule O₂ in each method, in our DFT code (2 atoms): 246 s on 8 vCPUs (AMD EPYC)."]}